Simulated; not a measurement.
{"series": "The size of Be on a site of Ni in metals", "what_changes": "the host", "about": "These values are gathered from the members' own records, and the series may have further members that aren't given here. A pair of members is compared in the methods that have both. The methods disagree on it if two put it in opposite orders, each by more than any stated margin, and it's otherwise too close to tell if one is within that margin. Signs are counted likewise. A percentage is null where the mean size is within the margin. Agreement between methods doesn't show that they're right.", "quantities": [{"quantity": "the relaxation volume, in Å³", "methods_and_checks": ["Plane-wave PAW DFT, from supercells' stresses, with each method on its own lattice. On about 4×4×4 k-points the main method (PBEsol, or RPBE in Fe, Co and Ni) missed 63 measured volumes of solutes and vacancies in elemental metals by just over 25% of their mean size on average, with every clear sign right, which narrowly fails a mark that was set beforehand. It was worst in iron and for both vacancies that were checked, whose contractions came out about twice the measured ones. No compound was checked. The series' departures from straight lines depend on the k-mesh, and are unsure."], "members": [{"member": "B2 NiAl", "PBEsol": -0.1, "r²SCAN": -0.1, "RPBE": -0.5}, {"member": "fluorite-type NiSi2", "PBEsol": 1.2, "r²SCAN": 1.5, "RPBE": 1.0}, {"member": "orthorhombic NiSi", "PBEsol": -0.4, "r²SCAN": 0.0, "RPBE": -0.4}], "agreement": {"margin": 0.7, "all methods": {"on_each_member's_sign": {"agree": 1, "disagree": 0, "too_close_to_tell": 2}, "on_each_pair's_order": {"agree": 2, "disagree": 0, "too_close_to_tell": 1}}, "r²SCAN against PBEsol": {"on_each_member's_sign": {"agree": 1, "disagree": 0, "too_close_to_tell": 2}, "on_each_pair's_order": {"agree": 2, "disagree": 0, "too_close_to_tell": 1}, "mean_difference": 0.233, "mean_absolute_difference_as_percent_of_the_mean_size": null, "mean_absolute_difference_in_changes_between_members_as_percent_of_their_mean_size": 25.0}, "RPBE against PBEsol": {"on_each_member's_sign": {"agree": 1, "disagree": 0, "too_close_to_tell": 2}, "on_each_pair's_order": {"agree": 2, "disagree": 0, "too_close_to_tell": 1}, "mean_difference": -0.2, "mean_absolute_difference_as_percent_of_the_mean_size": null, "mean_absolute_difference_in_changes_between_members_as_percent_of_their_mean_size": 25.0}}}]}